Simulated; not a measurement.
{"formula": "LiLa2MnSe5", "space_group": "Cmc2_1", "property": "relaxed structure and formation energy", "method": {"name": "r²SCAN", "program": "dft", "known_error": "On compounds other than oxides and halides in our tests, it missed measured formation enthalpies by 0.06 eV per atom and volumes by 1.6% on average. Its competing phases and elements may have used any of our builds. Put on one zero, their energies agreed within 0.13 meV per atom in nine of ten, but about one magnetic run in fifty ended in another state."}, "notes": ["A learned potential took the relaxation's first steps, and DFT finished it. No distortion of lower symmetry was looked for, except any that an order of spins or orbitals brings, so the crystal may be unstable against one.", "The hull is built from a list of measured and predicted phases of these elements, in the same method. Most of those were relaxed by a learned potential and then loosely by DFT, which in a few left the potential's cell as it was.", "In our tests the cohesive energies of 22 transition metals missed by 0.4 eV per atom on average, and a compound carries its elements' errors in proportion.", "A label such as La1 counts that element's sites, in the structure's order.", "Our list of phases has no other structure of this formula, so none was compared.", "Its gap is called direct or indirect in the zone of the magnetic cell, which is twice as large as the crystal's primitive cell and folds its bands.", "r²SCAN can choose the wrong magnetic order, or give one to a crystal that really has none."], "caution": "Some of these results are doubtful; see the notes after them.", "structure": {"cell": {"a": 4.198, "b": 17.971, "c": 11.351}, "sites": [["Li", "4a", 0, 0.2202, 0], ["La", "4a", 0, 0.1099, 0.3056], ["La", "4a", 0, 0.126, 0.686], ["Mn", "4a", 0, 0.4069, 0.4828], ["Se", "4a", 0, 0.0317, 0.0544], ["Se", "4a", 0, 0.2967, 0.3423], ["Se", "4a", 0, 0.3139, 0.6485], ["Se", "4a", 0, 0.3574, 0.9967], ["Se", "4a", 0, 0.4806, 0.2959]], "relaxed_in": "r²SCAN", "before_relaxation": {"source": "a calculated one from the Alexandria database", "space_group": "Cmc2_1", "cell": {"a": 4.213, "b": 17.931, "c": 11.335}, "sites": [["Li", "4a", 0, 0.2186, 0], ["La", "4a", 0, 0.1096, 0.305], ["La", "4a", 0, 0.1263, 0.685], ["Mn", "4a", 0, 0.4056, 0.4804], ["Se", "4a", 0, 0.0327, 0.0518], ["Se", "4a", 0, 0.2956, 0.3402], ["Se", "4a", 0, 0.3133, 0.6483], ["Se", "4a", 0, 0.3579, 0.9956], ["Se", "4a", 0, 0.4806, 0.2935]]}}, "values": {"formation_energy_eV_per_atom": -1.772, "energy_above_hull_meV_per_atom": 4, "cohesive_energy_eV_per_atom": 4.58, "band_gap_eV": 0.21, "gap_is_direct": true, "least_direct_gap_eV": 0.21, "density_g_per_cm3": 5.7, "volume_Å3_per_atom": 23.79, "magnetic_order": "antiferromagnetic", "kind_of_order_is_decided_in_this_method": true, "net_moment_μB_per_formula_unit": 0.0, "dimensions_of_bonding": 3, "is_polar": true, "nearest_neighbours_Å": {"Li–Se": 2.47, "Mn–Se": 2.5, "La–Se": 3.02}, "neighbours": {"Li": "5 Se (1 at 2.47, 2 at 2.76 and 2 at 2.78 Å) and 2 Mn at 3.11 Å", "La1": "9 Se (8 at 3.08 to 3.38 and 1 at 3.80 Å)", "La2": "8 Se at 3.02 to 3.40 Å", "Mn": "5 Se at 2.50 to 2.54 Å and 2 Li at 3.11 Å [MnSe₅ trigonal bipyramid]", "Se1": "2 Mn at 2.51 Å (114° apart) and 3 La (1 at 3.18, 1 at 3.20 and 1 at 3.80 Å)", "Se2 and Se3": "1 Mn at 2.52 to 2.54 Å, 2 Li at 2.76 to 2.78 Å and 3 La at 3.08 to 3.40 Å", "Se4": "1 Li at 2.47 Å and 4 La (2 at 3.02 and 2 at 3.08 Å)", "Se5": "1 Mn at 2.50 Å and 4 La (2 at 3.10 and 2 at 3.13 Å)"}, "shortest_distances_of_other_pairs_Å": {"Li–La": 3.95}, "lowest_mixture_of_other_formulas": [{"formula": "La10Se19", "space_group": "P4_2/n", "share_of_atoms": 0.403, "formation_energy_eV_per_atom": -2.083, "structure_is_from": "the Materials Project"}, {"formula": "MnSe", "space_group": "F-43m", "share_of_atoms": 0.222, "formation_energy_eV_per_atom": -0.94, "structure_is_from": "the Materials Project"}, {"formula": "La2Se3", "space_group": "Pnma", "share_of_atoms": 0.208, "formation_energy_eV_per_atom": -2.348, "structure_is_by_analogy": true}, {"formula": "Li2Se", "space_group": "Fm-3m", "share_of_atoms": 0.167, "formation_energy_eV_per_atom": -1.429, "structure_is_from": "the Materials Project"}], "energy_above_that_mixture_meV_per_atom": 4}, "notes_on_the_results": {"notes": ["Through its 5 Se, Li shares edges with 2 Li, 6 La and 2 Mn, and corners with 4 La. Through its 9 Se, La1 shares faces with 4 La, edges with 3 Li, 2 La and 4 Mn, and corners with 2 Li, 6 La and 1 Mn. Through its 8 Se, La2 shares faces with 4 La, edges with 3 Li, 2 La and 2 Mn, and corners with 2 Li, 4 La and 3 Mn. Through its 5 Se, Mn shares edges with 2 Li and 6 La, and corners with 4 La and 2 Mn (Mn–Se–Mn 114°).", "The formation energy is relative to bcc Li, double hcp La, antiferromagnetic δ-Mn (lower in r²SCAN than its usual form) and trigonal Se.", "The MnSe in the mixture lies 40 meV per atom below its usual form, which is in space group Fm-3m (COD 1541251).", "The relaxed crystal is itself among the listed phases, one from Alexandria.", "Calculated moments can open a gap as narrow as this crystal's in one that is really a metal, as r²SCAN's do in TaSe₂, though a real gap may also be wider."]}, "run_times": {"relaxation_and_ground_state": ["The learned potential PET-OMat, first guess at the structure, which DFT may not use (18 atoms): 9 s on 4 vCPUs (AMD EPYC).", "r²SCAN single point (18 atoms, 24 k-points, spin-polarised): 61 s on 4 vCPUs (Intel Xeon).", "r²SCAN single point, 15 runs (spin-polarised): from 34 s (36 atoms, 60 k-points, light settings) to 3.4 min (72 atoms, 40 k-points, light settings) on 16 vCPUs (Intel Xeon), summing to 19 min.", "r²SCAN relaxation, 2 runs (spin-polarised): 71 s (18 atoms, 120 k-points, 6 steps) and 1.7 min (36 atoms, 24 k-points, 5 steps) on 16 vCPUs (Intel Xeon).", "r²SCAN single point with band energies, 2 runs (36 atoms, 120 k-points, spin-polarised): 2.2 min (bands at 5 k-points) and 8.2 min (bands at 86 k-points) on 16 vCPUs (Intel Xeon).", "Together these used 8.8 vCPU-hours."]}}